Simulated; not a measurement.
{"series": "the step X–H + H on an anion → bare X + H₂, in a cell of charge +1 (X is the site's own atom), at the dangling bonds in a stack of SiO₂ on Si(001) (model 4)", "what_changes": "the site", "about": "These values are gathered from the members' own records, and the series may have further members that aren't given here. A pair of members is compared in the methods that have both. The methods disagree on it if two put it in opposite orders, each by more than any stated margin, and it's otherwise too close to tell if one is within that margin. Signs are counted likewise. A percentage is null where the mean size is within the margin. Agreement between methods doesn't show that they're right.", "quantities": [{"quantity": "the barrier from the start, in eV", "methods_and_checks": ["Plane-wave PAW DFT, with waves that fade out about a cutoff of 510 eV and end at 561, the one k-point (¼, ¼, ¼) and 0.01 eV of Gaussian smearing. A learned potential proposed each route, and r²SCAN and HSE06 each relaxed its ends and its elastic band, unless a member's note says otherwise. The other hybrids are single points on HSE06's path, and the other functionals on r²SCAN's. Each member has its own lowest route, so the partner atoms can differ, as well as what the series changes. A route has a start and an end. Each is this route's own local minimum, with the reactants or the products side by side, and their lowest form can lie well under it. A site alone was relaxed once from the clean stack's structure, with no search for lower forms. Against 10 measured activation energies of H₂'s reaction with dangling bonds and of the H's loss, with zero-point terms, HSE06 was 0.35 eV off on average (16% of their size). That missed our marks, but beat predicting no change between like cases. The others' mean misses were: HISS 0.36 eV (17%), r²SCAN 0.39 eV (18%). At the Si and Ge of a channel, its barriers counted from H₂ in the gas were on average 0.33 eV too low (21%), and its energies to free an H atom 0.48 eV too high (18%). Some of the measured barriers count from H₂ dissolved in the oxide, which could move that first error by 0.1 eV (6%) either way. Those are all in Si, SiGe, SiC or SiO₂, and no other material's, passivant's or step's energy was checked. For SiO₂ on Si(001) (model 4), the HSE06 barrier for holes from Si into amorphous SiO₂, as a mean over its interfaces, is 0.81 eV (18%) under the median of 4 laboratories' measurements. For SiO₂ on Si(001) (model 4), the HSE06 barrier for electrons from the valence edge of Si into amorphous SiO₂, as a mean over its interfaces, is 0.43 eV (10%) under the median of 2 laboratories' measurements."], "members": [{"member": "a dangling bond on Si, backed by three O, at H124, 3.8 Å into the amorphous SiO₂ from interface 1, Si(001) under SiO₂", "note": "In HSE06 and r²SCAN the step between the relaxed ends differs from its name, as Si123–O190 also forms. In r²SCAN another route's start, with the reactants placed otherwise, lies 0.72 eV under this one's, so the barrier from there is that much higher.", "HSE06": 0.53, "HISS": 0.6, "r²SCAN": 0.45}, {"member": "a dangling bond on Si, backed by three O, at H128, 3.3 Å into the amorphous SiO₂ from interface 1, Si(001) under SiO₂", "HSE06": 1.04, "HISS": 1.14, "r²SCAN": 0.91}], "agreement": {"margin": 0.05, "all methods": {"on_each_member's_sign": {"agree": 2, "disagree": 0}, "on_each_pair's_order": {"agree": 1, "disagree": 0}}, "HISS against HSE06": {"on_each_member's_sign": {"agree": 2, "disagree": 0}, "on_each_pair's_order": {"agree": 1, "disagree": 0}, "mean_difference": 0.085, "mean_absolute_difference_as_percent_of_the_mean_size": 10.8, "mean_absolute_difference_in_changes_between_members_as_percent_of_their_mean_size": 5.9}, "r²SCAN against HSE06": {"on_each_member's_sign": {"agree": 2, "disagree": 0}, "on_each_pair's_order": {"agree": 1, "disagree": 0}, "mean_difference": -0.105, "mean_absolute_difference_as_percent_of_the_mean_size": 13.4, "mean_absolute_difference_in_changes_between_members_as_percent_of_their_mean_size": 9.8}}}, {"quantity": "the reverse barrier, in eV", "methods_and_checks": ["Plane-wave PAW DFT, with waves that fade out about a cutoff of 510 eV and end at 561, the one k-point (¼, ¼, ¼) and 0.01 eV of Gaussian smearing. A learned potential proposed each route, and r²SCAN and HSE06 each relaxed its ends and its elastic band, unless a member's note says otherwise. The other hybrids are single points on HSE06's path, and the other functionals on r²SCAN's. Each member has its own lowest route, so the partner atoms can differ, as well as what the series changes. A route has a start and an end. Each is this route's own local minimum, with the reactants or the products side by side, and their lowest form can lie well under it. A site alone was relaxed once from the clean stack's structure, with no search for lower forms. Against 10 measured activation energies of H₂'s reaction with dangling bonds and of the H's loss, with zero-point terms, HSE06 was 0.35 eV off on average (16% of their size). That missed our marks, but beat predicting no change between like cases. The others' mean misses were: HISS 0.36 eV (17%), r²SCAN 0.39 eV (18%). At the Si and Ge of a channel, its barriers counted from H₂ in the gas were on average 0.33 eV too low (21%), and its energies to free an H atom 0.48 eV too high (18%). Some of the measured barriers count from H₂ dissolved in the oxide, which could move that first error by 0.1 eV (6%) either way. Those are all in Si, SiGe, SiC or SiO₂, and no other material's, passivant's or step's energy was checked. For SiO₂ on Si(001) (model 4), the HSE06 barrier for holes from Si into amorphous SiO₂, as a mean over its interfaces, is 0.81 eV (18%) under the median of 4 laboratories' measurements. For SiO₂ on Si(001) (model 4), the HSE06 barrier for electrons from the valence edge of Si into amorphous SiO₂, as a mean over its interfaces, is 0.43 eV (10%) under the median of 2 laboratories' measurements."], "members": [{"member": "a dangling bond on Si, backed by three O, at H124, 3.8 Å into the amorphous SiO₂ from interface 1, Si(001) under SiO₂", "note": "In HSE06 and r²SCAN the step between the relaxed ends differs from its name, as Si123–O190 also forms. In r²SCAN another route's start, with the reactants placed otherwise, lies 0.72 eV under this one's, so the barrier from there is that much higher.", "HSE06": 0.81, "HISS": 0.89, "r²SCAN": 0.77}, {"member": "a dangling bond on Si, backed by three O, at H128, 3.3 Å into the amorphous SiO₂ from interface 1, Si(001) under SiO₂", "HSE06": 0.23, "HISS": 0.32, "r²SCAN": 0.17}], "agreement": {"margin": 0.05, "all methods": {"on_each_member's_sign": {"agree": 2, "disagree": 0}, "on_each_pair's_order": {"agree": 1, "disagree": 0}}, "HISS against HSE06": {"on_each_member's_sign": {"agree": 2, "disagree": 0}, "on_each_pair's_order": {"agree": 1, "disagree": 0}, "mean_difference": 0.085, "mean_absolute_difference_as_percent_of_the_mean_size": 16.3, "mean_absolute_difference_in_changes_between_members_as_percent_of_their_mean_size": 1.7}, "r²SCAN against HSE06": {"on_each_member's_sign": {"agree": 2, "disagree": 0}, "on_each_pair's_order": {"agree": 1, "disagree": 0}, "mean_difference": -0.05, "mean_absolute_difference_as_percent_of_the_mean_size": 9.6, "mean_absolute_difference_in_changes_between_members_as_percent_of_their_mean_size": 3.4}}}, {"quantity": "the reaction energy, in eV", "methods_and_checks": ["Plane-wave PAW DFT, with waves that fade out about a cutoff of 510 eV and end at 561, the one k-point (¼, ¼, ¼) and 0.01 eV of Gaussian smearing. A learned potential proposed each route, and r²SCAN and HSE06 each relaxed its ends and its elastic band, unless a member's note says otherwise. The other hybrids are single points on HSE06's path, and the other functionals on r²SCAN's. Each member has its own lowest route, so the partner atoms can differ, as well as what the series changes. A route has a start and an end. Each is this route's own local minimum, with the reactants or the products side by side, and their lowest form can lie well under it. A site alone was relaxed once from the clean stack's structure, with no search for lower forms. Against 10 measured activation energies of H₂'s reaction with dangling bonds and of the H's loss, with zero-point terms, HSE06 was 0.35 eV off on average (16% of their size). That missed our marks, but beat predicting no change between like cases. The others' mean misses were: HISS 0.36 eV (17%), r²SCAN 0.39 eV (18%). At the Si and Ge of a channel, its barriers counted from H₂ in the gas were on average 0.33 eV too low (21%), and its energies to free an H atom 0.48 eV too high (18%). Some of the measured barriers count from H₂ dissolved in the oxide, which could move that first error by 0.1 eV (6%) either way. Those are all in Si, SiGe, SiC or SiO₂, and no other material's, passivant's or step's energy was checked. For SiO₂ on Si(001) (model 4), the HSE06 barrier for holes from Si into amorphous SiO₂, as a mean over its interfaces, is 0.81 eV (18%) under the median of 4 laboratories' measurements. For SiO₂ on Si(001) (model 4), the HSE06 barrier for electrons from the valence edge of Si into amorphous SiO₂, as a mean over its interfaces, is 0.43 eV (10%) under the median of 2 laboratories' measurements."], "members": [{"member": "a dangling bond on Si, backed by three O, at H124, 3.8 Å into the amorphous SiO₂ from interface 1, Si(001) under SiO₂", "note": "In HSE06 and r²SCAN the step between the relaxed ends differs from its name, as Si123–O190 also forms. In r²SCAN another route's start, with the reactants placed otherwise, lies 0.72 eV under this one's, so the barrier from there is that much higher.", "HSE06": -0.28, "HISS": -0.29, "r²SCAN": -0.32}, {"member": "a dangling bond on Si, backed by three O, at H128, 3.3 Å into the amorphous SiO₂ from interface 1, Si(001) under SiO₂", "HSE06": 0.81, "HISS": 0.83, "r²SCAN": 0.74}], "agreement": {"margin": 0.05, "all methods": {"on_each_member's_sign": {"agree": 2, "disagree": 0}, "on_each_pair's_order": {"agree": 1, "disagree": 0}}, "HISS against HSE06": {"on_each_member's_sign": {"agree": 2, "disagree": 0}, "on_each_pair's_order": {"agree": 1, "disagree": 0}, "mean_difference": 0.005, "mean_absolute_difference_as_percent_of_the_mean_size": 2.8, "mean_absolute_difference_in_changes_between_members_as_percent_of_their_mean_size": 2.8}, "r²SCAN against HSE06": {"on_each_member's_sign": {"agree": 2, "disagree": 0}, "on_each_pair's_order": {"agree": 1, "disagree": 0}, "mean_difference": -0.055, "mean_absolute_difference_as_percent_of_the_mean_size": 10.1, "mean_absolute_difference_in_changes_between_members_as_percent_of_their_mean_size": 2.8}}}]}